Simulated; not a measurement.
{"formula": "Rb4Hg3Cl10", "space_group": "I4/mmm", "property": "electric field gradients and quadrupole couplings", "method": {"name": "r²SCAN+rVV10", "program": "dft", "known_error": "These runs use's own PAW data, which differ from the ground state's."}, "notes": ["The gradients are for atoms at rest. Vzz is the tensor's principal value of largest size. A coupling is the size of eQVzz/h, for the isotope's tabulated quadrupole moment Q (Stone, IAEA, INDC(NDS)-0833, 2021). A site's number counts its element's sites in the structure's order.", "Spin–orbit coupling is left out, which can move the gradients at and beside Hg. In our tests it moved some heavy elements' by next to nothing, and Bi's in Bi₂Se₃ by over half."], "caution": "The crystal's structure or ground state is in some doubt; see the notes after the results.", "structure": {"cell": {"a": 5.265, "c": 36.604}, "sites": [["Rb", "4e", 0, 0, 0.3025], ["Rb", "4e", 0, 0, 0.432], ["Hg", "2a", 0, 0, 0], ["Hg", "4e", 0, 0, 0.1445], ["Cl", "4c", 0, 0.5, 0], ["Cl", "4e", 0, 0, 0.0714], ["Cl", "4e", 0, 0, 0.2145], ["Cl", "8g", 0, 0.5, 0.1384]], "relaxed_in": "r²SCAN+rVV10", "starting_structure": "a calculated one from the Alexandria database"}, "values": {"sites": {"Rb1": {"Vzz_1e21_V_per_m2": -1.92, "asymmetry": 0.0, "isotope": "87Rb", "quadrupole_coupling_size_MHz": 6.21, "highest_NQR_line_MHz": 3.1}, "Rb2": {"Vzz_1e21_V_per_m2": 0.38, "asymmetry": 0.0, "isotope": "87Rb", "quadrupole_coupling_size_MHz": 1.23, "highest_NQR_line_MHz": 0.613}, "Hg1": {"Vzz_1e21_V_per_m2": -2.73, "asymmetry": 0.0, "Vzz_axis": "along c (towards a neighbouring Cl)", "isotope": "201Hg", "quadrupole_coupling_size_MHz": 25.5, "highest_NQR_line_MHz": 12.8}, "Hg2": {"Vzz_1e21_V_per_m2": -6.1, "asymmetry": 0.0, "Vzz_axis": "along c (towards a neighbouring Cl)", "isotope": "201Hg", "quadrupole_coupling_size_MHz": 57.0, "highest_NQR_line_MHz": 28.5}, "Cl1": {"Vzz_1e21_V_per_m2": 15.3, "asymmetry": 0.04, "isotope": "35Cl", "quadrupole_coupling_size_MHz": 30.3, "highest_NQR_line_MHz": 15.1}, "Cl2": {"Vzz_1e21_V_per_m2": 16.2, "asymmetry": 0.0, "isotope": "35Cl", "quadrupole_coupling_size_MHz": 32.1, "highest_NQR_line_MHz": 16.0}, "Cl3": {"Vzz_1e21_V_per_m2": 11.6, "asymmetry": 0.0, "isotope": "35Cl", "quadrupole_coupling_size_MHz": 22.9, "highest_NQR_line_MHz": 11.5}, "Cl4": {"Vzz_1e21_V_per_m2": 14.4, "asymmetry": 0.06, "isotope": "35Cl", "quadrupole_coupling_size_MHz": 28.4, "highest_NQR_line_MHz": 14.2}}}, "ground_state": {"method": "r²SCAN+rVV10", "program": "dft", "energy_above_hull_meV_per_atom": 32, "magnetic_order": "none"}, "notes_on_the_results": {"notes": ["We haven't compared a gradient at Hg1 and Hg2 with measurement, so the known error doesn't cover it.", "The remaining notes are on the crystal's structure and ground state.", "In r²SCAN+rVV10, a gap as narrow as this crystal's is often half the real one, or less."]}, "run_times": {"this_property": ["r²SCAN+rVV10 single point with electric field gradients (17 atoms, 81 k-points): 20 s on 4 vCPUs (Intel Xeon)."]}}